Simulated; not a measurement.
{"title": "H* + H* → H₂(g), at two neighbouring top atoms (Ga–H and Ga–H) on H-covered Al₀.₂₅Ga₀.₇₅N(0001)", "sort": "recombinative desorption", "process": "epitaxy on Al₀.₂₅Ga₀.₇₅N from the vapour, or its doping, pretreatment or contamination", "equation": "H* + H* → H₂(g)", "surface": "H-covered Al₀.₂₅Ga₀.₇₅N(0001): the face that ends in Ga. Three top atoms in four bear H. The site is two neighbouring top atoms (Ga and Ga), which each bear H. In the equation, * marks a group on the surface.", "series": [{"series": "recombinative desorption, as the crystal changes (reaction: H* + H* → H₂(g); face: (0001); cover of the other sites: H; site: two neighbouring top atoms)", "what_changes": "the crystal", "here": "Al₀.₂₅Ga₀.₇₅N, at two neighbouring top atoms (Ga–H and Ga–H), with one top atom in four uncovered"}, {"series": "recombinative desorption, as the reaction changes (crystal: Al₀.₂₅Ga₀.₇₅N; face: (0001); cover of the other sites: H; site: two neighbouring top atoms)", "what_changes": "the reaction", "here": "H* + H* → H₂(g), at two neighbouring top atoms (Ga–H and Ga–H), with one top atom in four uncovered"}], "method": {"slab": "The slab has 8 atomic layers, and was built at the weighted mean of the r²SCAN+rVV10 lattice constants of GaN and AlN. Its atoms are in one fixed random arrangement, apart from the site's, and other arrangements would give other values. Its lowest two layers are held, as is the underside's ending of H on three dangling bonds in four and BF₃ on the fourth. The top's reconstruction and cover were chosen, and weren't tested against others. For this record DFT relaxed all but the 45 held atoms of the slab's 126 (Al₁₂Ga₃₆B₃N₄₈H₁₈F₉), in a periodic cell of 10.94 by 10.94 Å at 120° (1.04 nm²) that is 25 Å high.", "dft": "Plane-wave PAW DFT in our DFT code, with a cutoff of 570 eV (around which the plane waves fade out), a 2×2 mesh of k-points shifted from Γ by 0.5 and 0.5 of a step, Gaussian smearing of 0.02 eV and a dipole correction. Each gas is one molecule in a box, at the same cutoff. Structures were converged on r²SCAN+rVV10's own forces, to 0.03 eV/Å unless a doubt says otherwise, by our optimiser, in which a learned potential only chooses the next point. Each energy is then a single point with a search for lower electronic states, magnetic ones included. The values in HSE06-D3(BJ), rev-vdW-DF2, RPBE and ωB97M-V are such single points on r²SCAN+rVV10's structures, and not those methods' own minima or saddles. RPBE has no dispersion term, so can put a state that dispersion binds, as it does a large adsorbed molecule, far too high.", "search": "Paths were searched with the potential PET-MAD (PET-MAD-S 1.6, learned from r²SCAN without spin), with D3(BJ) added. From 1 choice of reacting atoms it relaxed 95 poses with the bonds half made, tried to climb from 1 of them to saddles, and drove the bonds from 10 other starts, and found 11 paths, repeats included. One of the lowest paths was then tried in DFT. Each saddle has a negative curvature in DFT, and was followed down on both sides. A lower path, or another reaction altogether, may exist.", "zero_point_terms": "They are harmonic, from the vibrations of 9 atoms at and around the reacting bonds, with all the others held. Each is for r²SCAN+rVV10's own states, and needn't suit a method whose value is between others."}, "known_errors": ["This sort of step missed our check against measurements. Against 6 measured barriers to the desorption of H₂ from Si, Ge and diamond, and of HCl and HBr from Ge, with zero-point terms added and the lowest of our mechanisms for each, r²SCAN+rVV10 was off by 0.33 eV on average (15% of their mean size), and too high in 4. On the same structures the error was 0.34 eV (15%) in HSE06-D3(BJ), 0.43 eV (19%) in rev-vdW-DF2, 0.49 eV (21%) in RPBE. Of 8 differences over 0.3 eV between those cases, r²SCAN+rVV10 had the right sign in 8, and was off by 0.63 eV (39%) on average. Most of the references rest on desorption peaks with an assumed prefactor, and are uncertain by about 15%. The largest misses, on diamond, are each for one mechanism. ", "In 94 random steps of this kind, a second search with two to four times the tries found a path more than 0.1 eV lower, or one with no barrier, in 6, where barriers averaged 1.0 eV. Six slower ones hadn't ended, and neither search can find a mechanism that wasn't among its routes.", "On our structures, mostly of non-metals, VASP's single points repeated 133 of r²SCAN+rVV10's barriers to 0.008 eV on average (1% of their mean size), and 159 reaction energies to 0.012 eV (1%). A finer k-mesh moved such values by under 0.01 eV on average (under 1%), and by 0.17 eV at most.", "Energies are electronic ones, extrapolated to no smearing, with no zero-point, thermal or entropy terms and no spin–orbit coupling. They hold for this slab and coverage, and the slab's size wasn't varied for this case."], "reacting_bonds": {"site_and_mechanism": "the two groups join and leave", "bonds_to_form": ["H125–H126"], "bonds_to_break": ["Ga6–H125", "Ga3–H126"]}, "outcome": "One saddle was found on the path.", "values": [{"quantity": "barrier", "definition": "The energy of the saddle less that of the surface before the step.", "eV": {"r²SCAN+rVV10": 2.53, "HSE06-D3(BJ)": 2.65, "rev-vdW-DF2": 2.38, "RPBE": 2.32, "ωB97M-V": 2.85}, "agreement": "The slab's 4 methods with dispersion span 0.47 eV, or 19% of r²SCAN+rVV10's value.", "zero_point_term_to_add_eV": {"r²SCAN+rVV10": -0.09}}, {"quantity": "reverse barrier", "definition": "The energy of the saddle less that of the path's end.", "eV": {"r²SCAN+rVV10": 0.38, "HSE06-D3(BJ)": 0.37, "rev-vdW-DF2": 0.33, "RPBE": 0.31, "ωB97M-V": 0.43}, "agreement": "The slab's 4 methods with dispersion span 0.10 eV, or 26% of r²SCAN+rVV10's value.", "zero_point_term_to_add_eV": {"r²SCAN+rVV10": -0.03}}, {"quantity": "reaction energy", "definition": "The energy of the products apart less that of the surface before the step. It's negative where the step releases energy. The surface after is the lowest of 2 relaxed forms.", "eV": {"r²SCAN+rVV10": 2.4, "HSE06-D3(BJ)": 2.56, "rev-vdW-DF2": 2.23, "RPBE": 1.98, "ωB97M-V": 2.7}, "agreement": "The slab's 4 methods with dispersion agree on the sign, and span 0.47 eV, or 20% of r²SCAN+rVV10's value. RPBE, without dispersion, has the same sign as r²SCAN+rVV10.", "zero_point_term_to_add_eV": {"r²SCAN+rVV10": -0.15}}, {"quantity": "reaction energy before anything leaves", "definition": "The energy of the path's end less that of the surface before the step.", "eV": {"r²SCAN+rVV10": 2.14, "HSE06-D3(BJ)": 2.28, "rev-vdW-DF2": 2.05, "RPBE": 2.0, "ωB97M-V": 2.42}, "agreement": "The slab's 4 methods with dispersion agree on the sign, and span 0.37 eV, or 17% of r²SCAN+rVV10's value. RPBE, without dispersion, has the same sign as r²SCAN+rVV10.", "zero_point_term_to_add_eV": {"r²SCAN+rVV10": -0.05}}, {"quantity": "desorption energy of what leaves", "definition": "The energy of the products apart less that of the path's end. It includes the surface's relaxation afterwards, and no barrier to it was searched for.", "eV": {"r²SCAN+rVV10": 0.26, "HSE06-D3(BJ)": 0.28, "rev-vdW-DF2": 0.18, "RPBE": -0.02, "ωB97M-V": 0.28}, "agreement": "The slab's 4 methods with dispersion agree on the sign, and span 0.10 eV, or 38% of r²SCAN+rVV10's value.", "zero_point_term_to_add_eV": {"r²SCAN+rVV10": -0.09}}], "rate_constants": {"about": "log₁₀ of rates in s⁻¹ over one saddle at one site, by harmonic transition-state theory. Each takes its method's energies, and r²SCAN+rVV10's quantum vibrations of the atoms that the zero-point terms cover, with those under 50 cm⁻¹ raised to that. The spread is that of the methods with dispersion. It isn't the whole error, since tunnelling, other paths, anharmonic motion and the other atoms' entropy are left out. None is given where a barrier is too low for the theory, or from a molecule that the method binds by under 3kT. They haven't been checked against measurements, and aren't rates of growth or etching.", "tables": [{"of": "From the surface before the step over the saddle.", "rates": [{"celsius": 700, "log10_per_second": {"r²SCAN+rVV10": 1.5, "HSE06-D3(BJ)": 0.8, "rev-vdW-DF2": 2.2, "RPBE": 2.6, "ωB97M-V": -0.2}, "spread_in_decades": 2.4}, {"celsius": 900, "log10_per_second": {"r²SCAN+rVV10": 3.7, "HSE06-D3(BJ)": 3.2, "rev-vdW-DF2": 4.4, "RPBE": 4.6, "ωB97M-V": 2.3}, "spread_in_decades": 2.1}, {"celsius": 1100, "log10_per_second": {"r²SCAN+rVV10": 5.3, "HSE06-D3(BJ)": 4.9, "rev-vdW-DF2": 5.9, "RPBE": 6.1, "ωB97M-V": 4.1}, "spread_in_decades": 1.8}]}]}, "states": {"about": "All of these are r²SCAN+rVV10's, unless a key names another method. An atom's number is its place in the cell, and a bonded neighbour is any atom within about 1.3 times the sum of the covalent radii, which at a saddle can be a mere contact. Energies count from the surface before the step, with any arriving gas far away. An imaginary wavenumber is from DFT's curvature along a direction that the optimiser's model gave, so its size is a lower limit. Stiff vibrations are the harmonic ones above 1300 cm⁻¹, of the atoms around the reacting bonds alone. Atoms' moments are Hirshfeld's. A slab's gap and edges are those of the whole thin slab at its k-points, surface states and underside included, so they aren't the material's own. Those points omit Γ, so they can overstate even the slab's gap, and serve only to compare states. Where a molecule has no bound empty level, its LUMO is a state of its box. The dipole is the whole cell's, and is positive where its positive end is on top.", "in_order": [{"state": "the surface before the step", "is": "a minimum", "energy_eV": 0.0, "lengths_Å": {"H125–H126": 3.21, "Ga6–H125": 1.54, "Ga3–H126": 1.54}, "stiff_vibrations_per_cm": [2005, 2013], "bonded_neighbours_Å": {"Ga3": "H126 1.54, N17 1.97, N13 1.99, N15 1.99", "Ga6": "H125 1.54, N17 1.97, N16 1.99, N20 1.99", "H125": "Ga6 1.54", "H126": "Ga3 1.54"}, "bader_charges_e": {"Ga3": 1.48, "Ga6": 1.48, "H125": -0.36, "H126": -0.36}, "gap_eV": {"r²SCAN+rVV10": 3.54, "HSE06-D3(BJ)": 4.44}, "band_edges_from_the_vacuum_eV": {"r²SCAN+rVV10": {"highest_filled": -7.64, "lowest_empty": -4.1}, "HSE06-D3(BJ)": {"highest_filled": -8.15, "lowest_empty": -3.72}}, "dipole_e_Å": 0.35}, {"state": "the path's start", "is": "a minimum", "energy_eV": 0.0, "lengths_Å": {"H125–H126": 3.21, "Ga6–H125": 1.54, "Ga3–H126": 1.54}}, {"state": "the saddle", "is": "a saddle", "energy_eV": 2.53, "lengths_Å": {"H125–H126": 0.78, "Ga6–H125": 2.4, "Ga3–H126": 2.41}, "angles_deg": {"Ga6–H125–H126": 121, "Ga3–H126–H125": 120}, "imaginary_wavenumber_per_cm": 394, "stiff_vibrations_per_cm": [3653], "bonded_neighbours_Å": {"Ga3": "N17 1.98, N15 2.00, N13 2.00", "Ga6": "N17 1.98, N20 2.00, N16 2.00", "H125": "H126 0.78", "H126": "H125 0.78"}, "bader_charges_e": {"Ga3": 1.15, "Ga6": 1.15, "H125": -0.03, "H126": -0.04}, "moments_muB": {"cell": 0.0, "Ga6": -0.49, "Ga3": 0.48}, "gap_eV": {"r²SCAN+rVV10": 1.29, "HSE06-D3(BJ)": 1.8}, "dipole_e_Å": 0.43}, {"state": "the path's end", "is": "a minimum", "energy_eV": 2.14, "lengths_Å": {"H125–H126": 0.76, "Ga6–H125": 3.95, "Ga3–H126": 3.43}, "stiff_vibrations_per_cm": [4130], "bonded_neighbours_Å": {"Ga3": "N17 1.98, N13 1.99, N15 2.02", "Ga6": "N17 1.98, N16 1.99, N20 2.02", "H125": "H126 0.76", "H126": "H125 0.76"}, "bader_charges_e": {"Ga3": 1.12, "Ga6": 1.12, "H125": 0.03, "H126": -0.01}, "moments_muB": {"cell": 0.0, "Ga3": 0.52, "Ga6": -0.52}, "gap_eV": {"r²SCAN+rVV10": 1.5, "HSE06-D3(BJ)": 1.97}, "dipole_e_Å": 0.52}, {"state": "the surface after the step", "is": "a minimum", "bonded_neighbours_Å": {"Ga3": "N17 1.97, N13 2.00, N15 2.02", "Ga6": "N17 1.98, N16 1.99, N20 2.02"}, "bader_charges_e": {"Ga3": 1.13, "Ga6": 1.12}, "moments_muB": {"cell": 0.0, "Ga3": 0.52, "Ga6": -0.52}, "gap_eV": {"r²SCAN+rVV10": 1.42, "HSE06-D3(BJ)": 1.9}, "band_edges_from_the_vacuum_eV": {"r²SCAN+rVV10": {"highest_filled": -5.58, "lowest_empty": -4.16}, "HSE06-D3(BJ)": {"highest_filled": -5.74, "lowest_empty": -3.84}}, "dipole_e_Å": 0.4}, {"state": "the leaving gas", "is": "a molecule of H₂", "lengths_Å": {"H125–H126": 0.74}, "stiff_vibrations_per_cm": [4431], "bonded_neighbours_Å": {"H125": "H126 0.74", "H126": "H125 0.74"}, "bader_charges_e": {"H125": 0.0, "H126": 0.0}, "homo_lumo_gap_eV": {"r²SCAN+rVV10": 10.91, "HSE06-D3(BJ)": 11.49}}]}, "structures": {"about": "Positions in Å of the reacting groups and the atoms that hold them, with the vacuum along +z. The slab is periodic in its plane, so two bonded atoms may be printed a cell apart. The minima and saddles are r²SCAN+rVV10's.", "the path's start": "Ga3 0.92 1.61 16.48; Ga6 3.63 3.17 16.46; N13 1.80 0.00 15.71; N15 -0.92 1.53 15.71; N16 4.58 1.60 15.71; N17 1.81 3.19 15.72; N20 4.56 4.73 15.64; H125 3.69 3.18 18.01; H126 0.92 1.57 18.02", "the saddle": "Ga3 0.88 1.60 16.48; Ga6 3.65 3.20 16.47; N13 1.80 -0.01 15.72; N15 -0.95 1.52 15.69; N16 4.59 1.60 15.71; N17 1.81 3.19 15.74; N20 4.59 4.76 15.63; H125 3.03 1.89 18.37; H126 2.36 1.50 18.38", "the path's end": "Ga3 0.95 1.61 16.48; Ga6 3.61 3.15 16.47; N13 1.81 -0.01 15.72; N15 -0.92 1.52 15.73; N16 4.59 1.59 15.71; N17 1.79 3.22 15.69; N20 4.57 4.72 15.66; H125 4.05 -0.34 18.27; H126 3.46 0.14 18.29"}, "run_times": ["relaxations with the learned potential PET-MAD and D3(BJ) (126 atoms): 47 s on 8 vCPUs (AMD EPYC).", "search for the step's paths with the learned potential PET-MAD and D3(BJ) (126 atoms): 784 s on 16 vCPUs (AMD EPYC).", "r²SCAN+rVV10 relaxation in our DFT code, with the learned potential PET-MAD choosing the steps, 4 runs (124 to 126 atoms): 101 to 365 s each on 16 vCPUs (AMD EPYC).", "r²SCAN+rVV10 single point in our DFT code, with a search for lower electronic states, 8 runs (124 to 126 atoms): 144 to 679 s each on 16 vCPUs (AMD EPYC, Intel Xeon).", "r²SCAN+rVV10 search for saddles and their ends in our DFT code, with the learned potential PET-MAD choosing the steps (126 atoms): 2,623 s on 16 vCPUs (AMD EPYC).", "r²SCAN+rVV10 relaxation of a molecule in our DFT code, with the learned potential PET-MAD choosing the steps (2 atoms): 24 s on 8 vCPUs (AMD EPYC).", "r²SCAN+rVV10 single point of a molecule in our DFT code, with a search for lower electronic states (2 atoms): 33 s on 8 vCPUs (AMD EPYC).", "rev-vdW-DF2 single point of a molecule in our DFT code, with a search for lower electronic states (2 atoms): 18 s on 8 vCPUs (AMD EPYC).", "RPBE single point of a molecule in our DFT code, with a search for lower electronic states (2 atoms): 7 s on 8 vCPUs (AMD EPYC).", "HSE06-D3(BJ) single point of a molecule in our DFT code, with a search for lower electronic states (2 atoms): 18 s on 8 vCPUs (AMD EPYC).", "ωB97M-V single point of a molecule in our DFT code, with a search for lower electronic states (2 atoms): 46 s on 8 vCPUs (AMD EPYC).", "rev-vdW-DF2 single point in our DFT code, with a search for lower electronic states (126 atoms): 145 s on 16 vCPUs (Intel Xeon).", "RPBE single point in our DFT code, with a search for lower electronic states (126 atoms): 91 s on 16 vCPUs (AMD EPYC).", "HSE06-D3(BJ) single point in our DFT code, with a search for lower electronic states (126 atoms): 23 s on one H200.", "ωB97M-V single point in our DFT code, with a search for lower electronic states (126 atoms): 56 s on one H200.", "rev-vdW-DF2 single points on 3 structures in our DFT code, with a search for lower electronic states (126 atoms): 681 s on 16 vCPUs (AMD EPYC).", "RPBE single points on 3 structures in our DFT code, with a search for lower electronic states (126 atoms): 495 s on 16 vCPUs (AMD EPYC).", "HSE06-D3(BJ) single points on 3 structures in our DFT code, with a search for lower electronic states (126 atoms): 72 s on one H200.", "ωB97M-V single points on 3 structures in our DFT code, with a search for lower electronic states (126 atoms): 206 s on one H200.", "r²SCAN+rVV10 force constants by finite differences in our DFT code, 4 runs (124 to 126 atoms): 769 to 5,569 s each on 16 vCPUs (AMD EPYC, Intel Xeon).", "r²SCAN+rVV10 force constants by finite differences in our DFT code (2 atoms): 32 s on 8 vCPUs (AMD EPYC)."]}